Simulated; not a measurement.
{"formula": "Cs3PrDy2S6", "space_group": "C2/m", "property": "relaxed structure and formation energy", "method": {"name": "r²SCAN+rVV10", "program": "our DFT code"}, "notes": ["A learned potential took the relaxation's first steps, and DFT finished it. No distortion of lower symmetry was looked for, except any that an order of spins or orbitals brings, so the crystal may be unstable against one.", "The hull is built from a list of measured and predicted phases of these elements, in the same method. Most of those were relaxed by a learned potential and then loosely by DFT, which in a few left the potential's cell as it was.", "A label such as Cs1 counts that element's sites, in the structure's order.", "The formation energy is relative to bcc Cs, double hcp Pr, hcp Dy (taken without spin, though weak 5d moments would lower that metal by about 20 meV per atom in r²SCAN with 4f frozen) and orthorhombic S₈.", "Our list of phases has no other structure of this formula, so none was compared.", "Pr and Dy are calculated as trivalent, with their 4f electrons held in the core, so those moments and levels are left out. Their PAW files are pslibrary's, regenerated with an added f projector that was set by agreement with VASP.", "Holding 4f in the core leaves false steps in formation energy from one lanthanide to the next. The energy above the hull mostly cancels these steps. A frozen 4f shell overstates the lanthanides' contraction. In our r²SCAN tests against measured cells, insulators' volumes were typically 2% too large with Pr or Nd and 1 to 2% too small with Dy to Tm, against 0.5% too large with Y, La or Lu.", "The gap in r²SCAN+rVV10 is usually too narrow, but the 4f levels that are left out, above all Pr's and Tb's, can really lie inside a wide gap, and make the real one narrower still."], "values": {"formation_energy_eV_per_atom": -2.154, "energy_above_hull_meV_per_atom": 7, "band_gap_eV": 2.4, "gap_is_direct": false, "least_direct_gap_eV": 2.68, "density_g_per_cm3": 4.96, "volume_Å3_per_atom": 29.48, "magnetic_order_without_4f_moments": "none", "dimensions_of_bonding": 3, "is_polar": false, "nearest_neighbours_Å": {"Dy–S": 2.77, "Pr–S": 2.87, "Cs–S": 3.42}, "neighbours": {"Cs1": "6 S (2 at 3.42 and 4 at 3.50 Å)", "Cs2": "6 S (2 at 3.43, 2 at 3.49 and 2 at 3.50 Å)", "Pr": "6 S at 2.87 Å [PrS₆ octahedron, angles 84 to 96°]", "Dy": "6 S at 2.77 Å [DyS₆ octahedron, angles 84 to 94°]", "S1": "2 Dy at 2.77 Å, 1 Pr at 2.87 Å and 3 Cs (1 at 3.42 and 2 at 3.49 Å)", "S2": "2 Dy at 2.77 Å, 1 Pr at 2.87 Å and 3 Cs (1 at 3.43 and 2 at 3.50 Å)"}, "lowest_mixture_of_other_formulas": [{"formula": "CsDyS2", "space_group": "P6_3/mmc", "share_of_atoms": 0.667, "formation_energy_eV_per_atom": -2.181, "structure_is_from": "the Materials Project"}, {"formula": "CsPrS2", "space_group": "P6_3/mmc", "share_of_atoms": 0.333, "formation_energy_eV_per_atom": -2.123, "structure_is_from": "the Materials Project"}], "energy_above_that_mixture_meV_per_atom": 7}, "structure": {"cell": {"a": 7.13, "b": 12.35, "c": 8.38, "beta": 106.48}, "sites": [["Cs", "2a", 0, 0, 0], ["Cs", "4g", 0, 0.3353, 0], ["Pr", "2d", 0, 0.5, 0.5], ["Dy", "4h", 0, 0.1668, 0.5], ["S", "4i", 0.2171, 0, 0.6845], ["S", "8j", 0.234, 0.3278, 0.6854]], "relaxed_in": "r²SCAN+rVV10", "before_relaxation": {"source": "a calculated one from the Alexandria database", "space_group": "C2/m", "cell": {"a": 7.217, "b": 12.499, "c": 8.432, "beta": 106.58}, "sites": [["Cs", "2a", 0, 0, 0], ["Cs", "4g", 0, 0.3346, 0], ["Pr", "2d", 0, 0.5, 0.5], ["Dy", "4h", 0, 0.1667, 0.5], ["S", "4i", 0.2175, 0, 0.683], ["S", "8j", 0.233, 0.3282, 0.6836]]}}, "notes_on_the_results": {"notes": ["Through its 6 S, Pr shares edges with 6 Dy. Through its 6 S, Dy shares edges with 3 Pr and 3 Dy. That count leaves out Cs.", "No moments survive from a start with parallel spins.", "The band gap is indirect, from Γ to the zone-boundary point k = (0, 1, 0). The least direct gap lies at a point near k = (0.5, 0.39, −0.5). Here k is in the reciprocal axes of the conventional cell."], "on_the_method": {"known_error": "On compounds with a large volume per atom in our tests, it missed measured formation enthalpies by 0.06 eV per atom and volumes by 1.7% on average. Its competing phases and elements may have used any of our builds. Put on one zero, their energies agreed within 0.13 meV per atom in nine of ten, but about one magnetic run in fifty ended in another state."}}, "run_times": {"relaxation_and_ground_state": ["The learned potential PET-OMat, first guess at the structure, which DFT may not use (12 atoms): 7 s on 4 vCPUs (Intel Xeon).", "Our DFT code, r²SCAN+rVV10 single point (12 atoms, 24 k-points, spin-polarised): 10 s on 4 vCPUs (AMD EPYC).", "Our DFT code, r²SCAN+rVV10 single point (12 atoms, 108 k-points): 7 s on 16 vCPUs (Intel Xeon).", "Our DFT code, r²SCAN+rVV10 relaxation (12 atoms, 24 k-points, 5 steps): 11 s on 16 vCPUs (Intel Xeon).", "Our DFT code, r²SCAN+rVV10 single point with band energies, 3 runs (12 atoms, 30 k-points): from 8 s (bands at 51 k-points) to 13 s (bands at 77 k-points) on 16 vCPUs (Intel Xeon), summing to 30 s.", "Together these used 14 vCPU-minutes."]}}